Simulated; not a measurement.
{"material": "amorphous Al₀.₈Nb₀.₂O₁.₇ on 4H-SiC", "family": "amorphous insulators on GaN and silicon carbide", "design": {"channel": "4H-SiC", "host": "Al", "guest": "Nb", "share": 0.2, "nitrogen": 0}, "what": "one periodic stack of amorphous Al₀.₈Nb₀.₂O₁.₇ and 4H-SiC(0001), with two interfaces", "formula": "Al32Nb8C120H24O80Si120", "method": "Quenched from the melt with the learned potential PET-MAD, and partly relaxed in r²SCAN with the channel's inner planes held. The barriers use this stack's line-up, HSE06 edges for the channel, and dielectric-dependent PBE0 edges for the vibrating glass. The channel is two mirrored halves, whose backs are capped with hydrogen and face each other across a gap.", "check_against_measurements": {"summary": "Barriers for holes were compared with 18 photoemission values from three groups, mostly of simple oxides on GaN. A change of insulator within one group's values was 0.63 eV off, against 1.03 eV for predicting no change, but among the metal oxides alone it was hardly better than predicting no change. Barriers for electrons failed the same check (1.6 eV off, no better than no change), and oxynitrides, the interface's own dipole and the other properties are unchecked.", "properties": {"barrier for holes": {"bar": "missed, with an error in a change of 0.63 eV, where 0.5 was allowed and predicting no change gives 1.03", "least_change_taken_as_resolved": "0.65 eV"}}, "failed": {"barrier for electrons": "an error in a change of 1.63 eV, against a bar of 0.50 and 1.60 for predicting no change"}}, "known_limit": "Against 12 measured cases on GaN and SiC, ten of this method's conduction edges were within about 0.8 eV, as often high as low. MgO's was about 3 eV too low, and that of an oxide of Al and Ti 1.5 eV too high. So a change in the barrier for electrons between insulators was no better than predicting none.", "caveats": ["By our own rule, a cell is partly crystallised if its cations' strongest Bragg peak is over half a perfect crystal's. Glassy ones have 0.15 to 0.4 of it, and some lie between.", "The hybrid's gaps of these glasses can miss those of real films by about 2 eV either way. Silica's is 9.9 eV against a measured 8.9 (Afanas'ev and Stesmans, 2000), and MgO's barriers on GaN are 2.3 eV for holes and 0.1 for electrons, against a measured 1.2 and 2.8 (Supardan and colleagues, 2019)."], "against_photoemission": "This very pair wasn't compared. In the check's Al₂O₃ on 4H-SiC, the insulator's conduction edge over the channel's valence edge is 0.82 eV below one group's measured value, and the barrier for holes is 0.71 eV above one group's measured value. This design may miss by another amount.", "quench_ps": 13.8, "partly_crystallised": false, "strongest_bragg_peak_of_the_cations": 0.2, "barriers_ev": {"electrons": 0.721, "holes": 2.812}, "r2scan_gap_at_one_k_point_ev": 1.614, "largest_force_left_ev_angstrom": 0.422, "structure_from_learned_potential": {"lattice_angstrom": [[9.228, 5.328, 0.0], [-9.228, 5.328, 0.0], [0.0, 0.0, 44.96]], "sites_fractional": [["Si", 0.9993, 0.504, 0.6112], ["Si", 0.1563, 0.8312, 0.6076], ["Si", 0.0008, 0.0016, 0.6115], ["Si", 0.1677, 0.34, 0.6107], ["Si", 0.3296, 0.6709, 0.608], ["Si", 0.3289, 0.1635, 0.6109], ["Si", 0.4913, 0.5031, 0.609], ["Si", 0.6616, 0.8365, 0.6105], ["Si", 0.5003, 0.003, 0.6082], ["Si", 0.6604, 0.3394, 0.6094], ["Si", 0.8256, 0.6715, 0.6099], ["Si", 0.8345, 0.178, 0.6113], ["C", 0.1626, 0.6676, 0.5949], ["C", 0.3298, 0.9986, 0.5954], ["C", 0.1651, 0.1696, 0.597], ["C", 0.3297, 0.5046, 0.5945], ["C", 0.4988, 0.8365, 0.5949], ["C", 0.4923, 0.3351, 0.5958], ["C", 0.6608, 0.6694, 0.5957], ["C", 0.8316, 0.0052, 0.5984], ["C", 0.666, 0.1726, 0.596], ["C", 0.832, 0.5054, 0.5969], ["C", 0.9927, 0.8346, 0.5945], ["C", 0.9999, 0.3384, 0.5962], ["Si", 0.1656, 0.6661, 0.5533], ["Si", 0.3327, 0.9998, 0.5535], ["Si", 0.1664, 0.1671, 0.5545], ["Si", 0.3325, 0.5003, 0.5532], ["Si", 0.5, 0.8336, 0.5532], ["Si", 0.4981, 0.3334, 0.5538], ["Si", 0.6658, 0.6672, 0.5536], ["Si", 0.8333, 0.0012, 0.5548], ["Si", 0.6671, 0.1679, 0.5538], ["Si", 0.8337, 0.5014, 0.5542], ["Si", 0.9984, 0.8335, 0.5533], ["Si", 1.0, 0.3342, 0.5541], ["C", 0.1667, 0.5, 0.5396], ["C", 0.3333, 0.8333, 0.5396], ["C", 0.1667, 1.0, 0.5396], ["C", 0.3333, 0.3333, 0.5396], ["C", 0.5, 0.6667, 0.5396], ["C", 0.5, 0.1667, 0.5396], ["C", 0.6667, 0.5, 0.5396], ["C", 0.8333, 0.8333, 0.5396], ["C", 0.6667, 1.0, 0.5396], ["C", 0.8333, 0.3333, 0.5396], ["C", 0.0, 0.6667, 0.5396], ["C", 0.0, 0.1667, 0.5396], ["Si", 0.1667, 0.5, 0.4975], ["Si", 0.3333, 0.8333, 0.4975], ["Si", 0.1667, 1.0, 0.4975], ["Si", 0.3333, 0.3333, 0.4975], ["Si", 0.5, 0.6667, 0.4975], ["Si", 0.5, 0.1667, 0.4975], ["Si", 0.6667, 0.5, 0.4975], ["Si", 0.8333, 0.8333, 0.4975], ["Si", 0.6667, 1.0, 0.4975], ["Si", 0.8333, 0.3333, 0.4975], ["Si", 0.0, 0.6667, 0.4975], ["Si", 0.0, 0.1667, 0.4975], ["C", 0.1667, 0.6667, 0.4835], ["C", 0.3333, 0.0, 0.4835], ["C", 0.1667, 0.1667, 0.4835], ["C", 0.3333, 0.5, 0.4835], ["C", 0.5, 0.8333, 0.4835], ["C", 0.5, 0.3333, 0.4835], ["C", 0.6667, 0.6667, 0.4835], ["C", 0.8333, 0.0, 0.4835], ["C", 0.6667, 0.1667, 0.4835], ["C", 0.8333, 0.5, 0.4835], ["C", 0.0, 0.8333, 0.4835], ["C", 0.0, 0.3333, 0.4835], ["Si", 0.1667, 0.6667, 0.4415], ["Si", 0.3333, 0.0, 0.4415], ["Si", 0.1667, 0.1667, 0.4415], ["Si", 0.3333, 0.5, 0.4415], ["Si", 0.5, 0.8333, 0.4415], ["Si", 0.5, 0.3333, 0.4415], ["Si", 0.6667, 0.6667, 0.4415], ["Si", 0.8333, 0.0, 0.4415], ["Si", 0.6667, 0.1667, 0.4415], ["Si", 0.8333, 0.5, 0.4415], ["Si", 0.0, 0.8333, 0.4415], ["Si", 0.0, 0.3333, 0.4415], ["C", 1.0, 0.5, 0.4276], ["C", 0.1667, 0.8333, 0.4276], ["C", 0.0, 0.0, 0.4276], ["C", 0.1667, 0.3333, 0.4276], ["C", 0.3333, 0.6667, 0.4276], ["C", 0.3333, 0.1667, 0.4276], ["C", 0.5, 0.5, 0.4276], ["C", 0.6667, 0.8333, 0.4276], ["C", 0.5, 1.0, 0.4276], ["C", 0.6667, 0.3333, 0.4276], ["C", 0.8333, 0.6667, 0.4276], ["C", 0.8333, 0.1667, 0.4276], ["Si", 1.0, 0.5, 0.3855], ["Si", 0.1667, 0.8333, 0.3855], ["Si", 0.0, 0.0, 0.3855], ["Si", 0.1667, 0.3333, 0.3855], ["Si", 0.3333, 0.6667, 0.3855], ["Si", 0.3333, 0.1667, 0.3855], ["Si", 0.5, 0.5, 0.3855], ["Si", 0.6667, 0.8333, 0.3855], ["Si", 0.5, 1.0, 0.3855], ["Si", 0.6667, 0.3333, 0.3855], ["Si", 0.8333, 0.6667, 0.3855], ["Si", 0.8333, 0.1667, 0.3855], ["C", 0.1667, 0.6667, 0.3715], ["C", 0.3333, 0.0, 0.3715], ["C", 0.1667, 0.1667, 0.3715], ["C", 0.3333, 0.5, 0.3715], ["C", 0.5, 0.8333, 0.3715], ["C", 0.5, 0.3333, 0.3715], ["C", 0.6667, 0.6667, 0.3715], ["C", 0.8333, 0.0, 0.3715], ["C", 0.6667, 0.1667, 0.3715], ["C", 0.8333, 0.5, 0.3715], ["C", 0.0, 0.8333, 0.3715], ["C", 0.0, 0.3333, 0.3715], ["H", 0.1667, 0.6667, 0.3477], ["H", 0.3333, 0.0, 0.3477], ["H", 0.1667, 0.1667, 0.3477], ["H", 0.3333, 0.5, 0.3477], ["H", 0.5, 0.8333, 0.3477], ["H", 0.5, 0.3333, 0.3477], ["H", 0.6667, 0.6667, 0.3477], ["H", 0.8333, 0.0, 0.3477], ["H", 0.6667, 0.1667, 0.3477], ["H", 0.8333, 0.5, 0.3477], ["H", 0.0, 0.8333, 0.3477], ["H", 0.0, 0.3333, 0.3477], ["Si", 0.0056, 0.5047, 0.0015], ["Si", 0.1676, 0.8303, 0.9973], ["Si", 0.0107, 0.0059, 0.9957], ["Si", 0.174, 0.3393, 0.0029], ["Si", 0.3396, 0.6697, 1.0], ["Si", 0.3381, 0.1715, 0.0018], ["Si", 0.506, 0.5028, 0.003], ["Si", 0.672, 0.84, 0.0004], ["Si", 0.5025, 0.005, 0.0023], ["Si", 0.6731, 0.3339, 0.9995], ["Si", 0.8427, 0.6686, 0.9965], ["Si", 0.8387, 0.173, 0.9986], ["C", 0.173, 0.6694, 0.014], ["C", 0.332, 0.0006, 0.0136], ["C", 0.1699, 0.1691, 0.0141], ["C", 0.3395, 0.5043, 0.0158], ["C", 0.5044, 0.8377, 0.0145], ["C", 0.5073, 0.3355, 0.0145], ["C", 0.6747, 0.672, 0.0129], ["C", 0.8417, 0.006, 0.0115], ["C", 0.6721, 0.1696, 0.0146], ["C", 0.8358, 0.5018, 0.0139], ["C", 0.0041, 0.8373, 0.0119], ["C", 0.0045, 0.3361, 0.0141], ["Si", 0.1678, 0.6675, 0.0558], ["Si", 0.3319, 0.9993, 0.0558], ["Si", 0.1663, 0.1659, 0.0561], ["Si", 0.334, 0.501, 0.0569], ["Si", 0.5005, 0.8338, 0.0562], ["Si", 0.5017, 0.3335, 0.0564], ["Si", 0.6691, 0.6681, 0.0556], ["Si", 0.8354, 0.0012, 0.0549], ["Si", 0.6681, 0.1676, 0.0562], ["Si", 0.8333, 0.5006, 0.0557], ["Si", 0.0005, 0.8342, 0.0545], ["Si", 0.0002, 0.3335, 0.0561], ["C", 0.1667, 0.5, 0.0699], ["C", 0.3333, 0.8333, 0.0699], ["C", 0.1667, 1.0, 0.0699], ["C", 0.3333, 0.3333, 0.0699], ["C", 0.5, 0.6667, 0.0699], ["C", 0.5, 0.1667, 0.0699], ["C", 0.6667, 0.5, 0.0699], ["C", 0.8333, 0.8333, 0.0699], ["C", 0.6667, 1.0, 0.0699], ["C", 0.8333, 0.3333, 0.0699], ["C", 0.0, 0.6667, 0.0699], ["C", 0.0, 0.1667, 0.0699], ["Si", 0.1667, 0.5, 0.112], ["Si", 0.3333, 0.8333, 0.112], ["Si", 0.1667, 1.0, 0.112], ["Si", 0.3333, 0.3333, 0.112], ["Si", 0.5, 0.6667, 0.112], ["Si", 0.5, 0.1667, 0.112], ["Si", 0.6667, 0.5, 0.112], ["Si", 0.8333, 0.8333, 0.112], ["Si", 0.6667, 1.0, 0.112], ["Si", 0.8333, 0.3333, 0.112], ["Si", 0.0, 0.6667, 0.112], ["Si", 0.0, 0.1667, 0.112], ["C", 0.1667, 0.6667, 0.126], ["C", 0.3333, 0.0, 0.126], ["C", 0.1667, 0.1667, 0.126], ["C", 0.3333, 0.5, 0.126], ["C", 0.5, 0.8333, 0.126], ["C", 0.5, 0.3333, 0.126], ["C", 0.6667, 0.6667, 0.126], ["C", 0.8333, 0.0, 0.126], ["C", 0.6667, 0.1667, 0.126], ["C", 0.8333, 0.5, 0.126], ["C", 0.0, 0.8333, 0.126], ["C", 0.0, 0.3333, 0.126], ["Si", 0.1667, 0.6667, 0.168], ["Si", 0.3333, 0.0, 0.168], ["Si", 0.1667, 0.1667, 0.168], ["Si", 0.3333, 0.5, 0.168], ["Si", 0.5, 0.8333, 0.168], ["Si", 0.5, 0.3333, 0.168], ["Si", 0.6667, 0.6667, 0.168], ["Si", 0.8333, 0.0, 0.168], ["Si", 0.6667, 0.1667, 0.168], ["Si", 0.8333, 0.5, 0.168], ["Si", 0.0, 0.8333, 0.168], ["Si", 0.0, 0.3333, 0.168], ["C", 1.0, 0.5, 0.1819], ["C", 0.1667, 0.8333, 0.1819], ["C", 0.0, 0.0, 0.1819], ["C", 0.1667, 0.3333, 0.1819], ["C", 0.3333, 0.6667, 0.1819], ["C", 0.3333, 0.1667, 0.1819], ["C", 0.5, 0.5, 0.1819], ["C", 0.6667, 0.8333, 0.1819], ["C", 0.5, 1.0, 0.1819], ["C", 0.6667, 0.3333, 0.1819], ["C", 0.8333, 0.6667, 0.1819], ["C", 0.8333, 0.1667, 0.1819], ["Si", 1.0, 0.5, 0.224], ["Si", 0.1667, 0.8333, 0.224], ["Si", 0.0, 0.0, 0.224], ["Si", 0.1667, 0.3333, 0.224], ["Si", 0.3333, 0.6667, 0.224], ["Si", 0.3333, 0.1667, 0.224], ["Si", 0.5, 0.5, 0.224], ["Si", 0.6667, 0.8333, 0.224], ["Si", 0.5, 1.0, 0.224], ["Si", 0.6667, 0.3333, 0.224], ["Si", 0.8333, 0.6667, 0.224], ["Si", 0.8333, 0.1667, 0.224], ["C", 0.1667, 0.6667, 0.238], ["C", 0.3333, 0.0, 0.238], ["C", 0.1667, 0.1667, 0.238], ["C", 0.3333, 0.5, 0.238], ["C", 0.5, 0.8333, 0.238], ["C", 0.5, 0.3333, 0.238], ["C", 0.6667, 0.6667, 0.238], ["C", 0.8333, 0.0, 0.238], ["C", 0.6667, 0.1667, 0.238], ["C", 0.8333, 0.5, 0.238], ["C", 0.0, 0.8333, 0.238], ["C", 0.0, 0.3333, 0.238], ["H", 0.1667, 0.6667, 0.2618], ["H", 0.3333, 0.0, 0.2618], ["H", 0.1667, 0.1667, 0.2618], ["H", 0.3333, 0.5, 0.2618], ["H", 0.5, 0.8333, 0.2618], ["H", 0.5, 0.3333, 0.2618], ["H", 0.6667, 0.6667, 0.2618], ["H", 0.8333, 0.0, 0.2618], ["H", 0.6667, 0.1667, 0.2618], ["H", 0.8333, 0.5, 0.2618], ["H", 0.0, 0.8333, 0.2618], ["H", 0.0, 0.3333, 0.2618], ["O", 0.199, 0.3518, 0.966], ["Al", 0.8692, 0.3748, 0.8825], ["O", 0.5525, 0.9341, 0.7064], ["O", 0.4725, 0.6795, 0.6902], ["O", 0.3311, 0.1373, 0.6464], ["O", 0.2068, 0.3907, 0.7497], ["O", 0.0199, 0.2286, 0.6979], ["O", 0.658, 0.8347, 0.9636], ["O", 0.5066, 0.7657, 0.8509], ["O", 0.048, 0.7562, 0.9041], ["O", 0.002, 0.3152, 0.8704], ["O", 0.4989, 0.5038, 0.9663], ["Al", 0.2473, 0.6942, 0.7823], ["Al", 0.0106, 0.6691, 0.9388], ["Nb", 0.3243, 0.3331, 0.9408], ["O", 0.4124, 0.1552, 0.9138], ["O", 0.9478, 0.4907, 0.9141], ["O", 0.8646, 0.0199, 0.9113], ["Al", 0.4771, 0.8374, 0.6692], ["Al", 0.3167, 0.4991, 0.6706], ["O", 0.8664, 0.0111, 0.7502], ["Al", 0.9164, 0.5767, 0.7183], ["O", 0.341, 0.3885, 0.6998], ["Al", 0.3175, 0.6525, 0.8421], ["O", 0.4985, 0.0251, 0.9666], ["O", 0.2183, 0.7366, 0.8515], ["Al", 0.2067, 0.3384, 0.8731], ["Al", 0.3923, 0.043, 0.6678], ["Al", 0.6313, 0.3762, 0.681], ["O", 0.3104, 0.8778, 0.795], ["Nb", 0.902, 0.4718, 0.8085], ["O", 0.7434, 0.7979, 0.8673], ["Al", 0.483, 0.7712, 0.7278], ["O", 0.5576, 0.9092, 0.7652], ["O", 0.3595, 0.2858, 0.8697], ["O", 0.9925, 0.4732, 0.7311], ["O", 0.1659, 0.1047, 0.7253], ["O", 0.171, 0.2534, 0.9115], ["O", 0.3213, 0.2172, 0.7766], ["Al", 0.6535, 0.582, 0.7334], ["O", 0.6207, 0.5324, 0.873], ["O", 0.1228, 0.8066, 0.6433], ["O", 0.9242, 0.5163, 0.8526], ["O", 0.6358, 0.8217, 0.6477], ["Al", 0.566, 0.126, 0.8429], ["O", 0.3022, 0.6068, 0.8059], ["O", 0.0563, 0.6149, 0.7882], ["O", 0.1793, 0.5328, 0.6901], ["O", 0.8075, 0.6888, 0.6471], ["O", 0.5936, 0.7579, 0.9147], ["Al", 0.2885, 0.2393, 0.8142], ["Al", 0.5411, 0.3713, 0.8538], ["O", 0.5734, 0.9844, 0.9156], ["Al", 0.047, 0.694, 0.8692], ["O", 0.1553, 0.8056, 0.962], ["O", 0.1723, 0.2906, 0.8331], ["Al", 0.2388, 0.9009, 0.8306], ["Al", 0.7037, 0.9394, 0.9285], ["O", 0.7297, 0.4193, 0.7913], ["O", 0.3171, 0.8592, 0.6815], ["O", 0.8468, 0.2122, 0.6477], ["Nb", 0.9752, 0.051, 0.7157], ["Al", 0.1678, 0.512, 0.7294], ["O", 0.2057, 0.0592, 0.8279], ["Al", 0.9772, 0.8191, 0.6667], ["O", 0.8583, 0.6608, 0.9608], ["Al", 0.0327, 0.0574, 0.9201], ["O", 0.3021, 0.6835, 0.7447], ["Al", 0.7043, 0.8762, 0.7656], ["Al", 0.5937, 0.1127, 0.7175], ["O", 0.6811, 0.3213, 0.9621], ["Al", 0.0421, 0.9745, 0.8495], ["Nb", 0.5369, 0.6408, 0.8807], ["O", 0.3855, 0.0239, 0.8578], ["O", 0.3497, 0.2035, 0.9654], ["Nb", 0.7125, 0.9005, 0.8386], ["O", 0.8085, 0.4317, 0.6926], ["O", 0.0136, 0.5138, 0.6479], ["O", 0.1865, 0.3646, 0.6461], ["O", 0.5286, 0.1453, 0.7511], ["O", 0.8388, 0.1918, 0.9623], ["O", 0.0261, 0.7126, 0.6921], ["O", 0.918, 0.3066, 0.8096], ["Al", 0.6289, 0.6635, 0.6671], ["O", 0.7452, 0.2543, 0.9118], ["O", 0.4831, 0.522, 0.6457], ["Nb", 0.3088, 0.3052, 0.7368], ["O", 0.3211, 0.5295, 0.8687], ["O", 0.5321, 0.145, 0.8057], ["O", 0.9973, 0.503, 0.9655], ["O", 0.0392, 0.8124, 0.8419], ["O", 0.5223, 0.4125, 0.7493], ["O", 0.6338, 0.54, 0.6941], ["Nb", 0.9189, 0.3271, 0.6831], ["Al", 0.8604, 0.3571, 0.9437], ["O", 0.8932, 0.877, 0.6959], ["O", 0.6467, 0.3474, 0.6444], ["O", 0.3603, 0.6664, 0.9643], ["O", 0.4235, 0.5065, 0.9172], ["O", 0.0351, 0.0272, 0.9593], ["O", 0.6862, 0.0608, 0.8436], ["O", 0.7218, 0.8323, 0.8018], ["O", 0.5079, 0.9976, 0.6451], ["O", 0.5139, 0.1856, 0.6927], ["O", 0.613, 0.7225, 0.7421], ["Al", 0.3092, 0.1065, 0.8808], ["O", 0.4805, 0.3598, 0.8173], ["Al", 0.9852, 0.2334, 0.8354], ["Al", 0.1565, 0.6869, 0.6694], ["Al", 0.4811, 0.0112, 0.7785], ["O", 0.7754, 0.1935, 0.7073], ["O", 0.9284, 0.044, 0.8387], ["O", 0.01, 0.9811, 0.6468], ["Nb", 0.5611, 0.1348, 0.9314], ["Al", 0.5016, 0.6568, 0.9473], ["O", 0.6535, 0.2959, 0.86], ["Al", 0.5326, 0.2979, 0.7813], ["O", 0.3281, 0.6797, 0.645], ["O", 0.8258, 0.628, 0.7422], ["O", 0.1166, 0.0274, 0.8861]]}, "structure_after_r2scan": {"lattice_angstrom": [[9.228, 5.328, 0.0], [-9.228, 5.328, 0.0], [0.0, 0.0, 44.96]], "sites_fractional": [["Si", 0.9979, 0.497, 0.6109], ["Si", 0.155, 0.8248, 0.6075], ["Si", 0.9991, 0.9943, 0.6119], ["Si", 0.1666, 0.3324, 0.6103], ["Si", 0.3277, 0.6651, 0.6078], ["Si", 0.3279, 0.157, 0.611], ["Si", 0.4902, 0.4962, 0.6086], ["Si", 0.6595, 0.8292, 0.6106], ["Si", 0.4988, 0.9963, 0.6082], ["Si", 0.6586, 0.3316, 0.6091], ["Si", 0.8236, 0.6637, 0.6093], ["Si", 0.8324, 0.1703, 0.6105], ["C", 0.161, 0.6621, 0.5947], ["C", 0.3286, 0.9928, 0.5955], ["C", 0.1635, 0.1627, 0.5971], ["C", 0.3285, 0.4992, 0.5946], ["C", 0.4975, 0.8307, 0.5949], ["C", 0.4913, 0.3292, 0.5957], ["C", 0.6594, 0.6635, 0.5955], ["C", 0.8302, 0.9986, 0.5987], ["C", 0.6642, 0.1661, 0.5959], ["C", 0.8301, 0.4985, 0.5968], ["C", 0.9915, 0.8288, 0.5946], ["C", 0.9986, 0.332, 0.5961], ["Si", 0.1653, 0.6653, 0.5532], ["Si", 0.3324, 0.9987, 0.5535], ["Si", 0.1661, 0.1658, 0.5545], ["Si", 0.3324, 0.4996, 0.5532], ["Si", 0.4998, 0.8327, 0.5532], ["Si", 0.4977, 0.3323, 0.5538], ["Si", 0.6654, 0.6663, 0.5535], ["Si", 0.8331, 0.9999, 0.5548], ["Si", 0.6666, 0.1667, 0.5537], ["Si", 0.8334, 0.5001, 0.5541], ["Si", 0.9982, 0.8326, 0.5533], ["Si", 0.9999, 0.3332, 0.554], ["C", 0.1667, 0.5, 0.5396], ["C", 0.3333, 0.8333, 0.5396], ["C", 0.1667, 1.0, 0.5396], ["C", 0.3333, 0.3333, 0.5396], ["C", 0.5, 0.6667, 0.5396], ["C", 0.5, 0.1667, 0.5396], ["C", 0.6667, 0.5, 0.5396], ["C", 0.8333, 0.8333, 0.5396], ["C", 0.6667, 1.0, 0.5396], ["C", 0.8333, 0.3333, 0.5396], ["C", 0.0, 0.6667, 0.5396], ["C", 0.0, 0.1667, 0.5396], ["Si", 0.1667, 0.5, 0.4975], ["Si", 0.3333, 0.8333, 0.4975], ["Si", 0.1667, 1.0, 0.4975], ["Si", 0.3333, 0.3333, 0.4975], ["Si", 0.5, 0.6667, 0.4975], ["Si", 0.5, 0.1667, 0.4975], ["Si", 0.6667, 0.5, 0.4975], ["Si", 0.8333, 0.8333, 0.4975], ["Si", 0.6667, 1.0, 0.4975], ["Si", 0.8333, 0.3333, 0.4975], ["Si", 0.0, 0.6667, 0.4975], ["Si", 0.0, 0.1667, 0.4975], ["C", 0.1667, 0.6667, 0.4835], ["C", 0.3333, 0.0, 0.4835], ["C", 0.1667, 0.1667, 0.4835], ["C", 0.3333, 0.5, 0.4835], ["C", 0.5, 0.8333, 0.4835], ["C", 0.5, 0.3333, 0.4835], ["C", 0.6667, 0.6667, 0.4835], ["C", 0.8333, 0.0, 0.4835], ["C", 0.6667, 0.1667, 0.4835], ["C", 0.8333, 0.5, 0.4835], ["C", 0.0, 0.8333, 0.4835], ["C", 0.0, 0.3333, 0.4835], ["Si", 0.1667, 0.6667, 0.4415], ["Si", 0.3333, 0.0, 0.4415], ["Si", 0.1667, 0.1667, 0.4415], ["Si", 0.3333, 0.5, 0.4415], ["Si", 0.5, 0.8333, 0.4415], ["Si", 0.5, 0.3333, 0.4415], ["Si", 0.6667, 0.6667, 0.4415], ["Si", 0.8333, 0.0, 0.4415], ["Si", 0.6667, 0.1667, 0.4415], ["Si", 0.8333, 0.5, 0.4415], ["Si", 0.0, 0.8333, 0.4415], ["Si", 0.0, 0.3333, 0.4415], ["C", 1.0, 0.5, 0.4276], ["C", 0.1667, 0.8333, 0.4276], ["C", 0.0, 0.0, 0.4276], ["C", 0.1667, 0.3333, 0.4276], ["C", 0.3333, 0.6667, 0.4276], ["C", 0.3333, 0.1667, 0.4276], ["C", 0.5, 0.5, 0.4276], ["C", 0.6667, 0.8333, 0.4276], ["C", 0.5, 1.0, 0.4276], ["C", 0.6667, 0.3333, 0.4276], ["C", 0.8333, 0.6667, 0.4276], ["C", 0.8333, 0.1667, 0.4276], ["Si", 1.0, 0.5, 0.3855], ["Si", 0.1667, 0.8333, 0.3855], ["Si", 0.0, 0.0, 0.3855], ["Si", 0.1667, 0.3333, 0.3855], ["Si", 0.3333, 0.6667, 0.3855], ["Si", 0.3333, 0.1667, 0.3855], ["Si", 0.5, 0.5, 0.3855], ["Si", 0.6667, 0.8333, 0.3855], ["Si", 0.5, 1.0, 0.3855], ["Si", 0.6667, 0.3333, 0.3855], ["Si", 0.8333, 0.6667, 0.3855], ["Si", 0.8333, 0.1667, 0.3855], ["C", 0.1667, 0.6667, 0.3715], ["C", 0.3333, 0.0, 0.3715], ["C", 0.1667, 0.1667, 0.3715], ["C", 0.3333, 0.5, 0.3715], ["C", 0.5, 0.8333, 0.3715], ["C", 0.5, 0.3333, 0.3715], ["C", 0.6667, 0.6667, 0.3715], ["C", 0.8333, 0.0, 0.3715], ["C", 0.6667, 0.1667, 0.3715], ["C", 0.8333, 0.5, 0.3715], ["C", 0.0, 0.8333, 0.3715], ["C", 0.0, 0.3333, 0.3715], ["H", 0.1667, 0.6667, 0.3477], ["H", 0.3333, 0.0, 0.3477], ["H", 0.1667, 0.1667, 0.3477], ["H", 0.3333, 0.5, 0.3477], ["H", 0.5, 0.8333, 0.3477], ["H", 0.5, 0.3333, 0.3477], ["H", 0.6667, 0.6667, 0.3477], ["H", 0.8333, 0.0, 0.3477], ["H", 0.6667, 0.1667, 0.3477], ["H", 0.8333, 0.5, 0.3477], ["H", 0.0, 0.8333, 0.3477], ["H", 0.0, 0.3333, 0.3477], ["Si", 0.002, 0.5064, 0.0003], ["Si", 0.1688, 0.8357, 0.9991], ["Si", 0.0087, 0.004, 0.9964], ["Si", 0.1703, 0.3387, 0.0031], ["Si", 0.3374, 0.6691, 0.9997], ["Si", 0.3371, 0.172, 0.0017], ["Si", 0.5031, 0.5018, 0.003], ["Si", 0.6693, 0.8377, 0.9997], ["Si", 0.5034, 0.0042, 0.0017], ["Si", 0.6692, 0.3322, 0.9988], ["Si", 0.838, 0.6707, 0.9987], ["Si", 0.8396, 0.1758, 0.998], ["C", 0.1705, 0.6696, 0.0135], ["C", 0.3345, 0.0031, 0.0137], ["C", 0.1684, 0.1693, 0.0141], ["C", 0.3365, 0.5033, 0.0156], ["C", 0.5029, 0.8364, 0.0141], ["C", 0.5053, 0.3357, 0.0144], ["C", 0.6709, 0.6713, 0.0135], ["C", 0.8395, 0.0058, 0.0107], ["C", 0.6721, 0.1697, 0.0142], ["C", 0.8335, 0.5015, 0.0134], ["C", 0.0031, 0.8379, 0.0133], ["C", 0.0031, 0.3392, 0.0138], ["Si", 0.1672, 0.667, 0.0557], ["Si", 0.3327, 0.0001, 0.056], ["Si", 0.1662, 0.166, 0.0561], ["Si", 0.3336, 0.5008, 0.0568], ["Si", 0.5004, 0.8336, 0.056], ["Si", 0.5014, 0.3335, 0.0564], ["Si", 0.668, 0.6678, 0.0559], ["Si", 0.8345, 0.001, 0.0547], ["Si", 0.6682, 0.1674, 0.0559], ["Si", 0.8329, 0.5, 0.0556], ["Si", 0.0004, 0.8344, 0.0553], ["Si", 0.9999, 0.3343, 0.0561], ["C", 0.1667, 0.5, 0.0699], ["C", 0.3333, 0.8333, 0.0699], ["C", 0.1667, 1.0, 0.0699], ["C", 0.3333, 0.3333, 0.0699], ["C", 0.5, 0.6667, 0.0699], ["C", 0.5, 0.1667, 0.0699], ["C", 0.6667, 0.5, 0.0699], ["C", 0.8333, 0.8333, 0.0699], ["C", 0.6667, 1.0, 0.0699], ["C", 0.8333, 0.3333, 0.0699], ["C", 0.0, 0.6667, 0.0699], ["C", 0.0, 0.1667, 0.0699], ["Si", 0.1667, 0.5, 0.112], ["Si", 0.3333, 0.8333, 0.112], ["Si", 0.1667, 1.0, 0.112], ["Si", 0.3333, 0.3333, 0.112], ["Si", 0.5, 0.6667, 0.112], ["Si", 0.5, 0.1667, 0.112], ["Si", 0.6667, 0.5, 0.112], ["Si", 0.8333, 0.8333, 0.112], ["Si", 0.6667, 1.0, 0.112], ["Si", 0.8333, 0.3333, 0.112], ["Si", 0.0, 0.6667, 0.112], ["Si", 0.0, 0.1667, 0.112], ["C", 0.1667, 0.6667, 0.126], ["C", 0.3333, 0.0, 0.126], ["C", 0.1667, 0.1667, 0.126], ["C", 0.3333, 0.5, 0.126], ["C", 0.5, 0.8333, 0.126], ["C", 0.5, 0.3333, 0.126], ["C", 0.6667, 0.6667, 0.126], ["C", 0.8333, 0.0, 0.126], ["C", 0.6667, 0.1667, 0.126], ["C", 0.8333, 0.5, 0.126], ["C", 0.0, 0.8333, 0.126], ["C", 0.0, 0.3333, 0.126], ["Si", 0.1667, 0.6667, 0.168], ["Si", 0.3333, 0.0, 0.168], ["Si", 0.1667, 0.1667, 0.168], ["Si", 0.3333, 0.5, 0.168], ["Si", 0.5, 0.8333, 0.168], ["Si", 0.5, 0.3333, 0.168], ["Si", 0.6667, 0.6667, 0.168], ["Si", 0.8333, 0.0, 0.168], ["Si", 0.6667, 0.1667, 0.168], ["Si", 0.8333, 0.5, 0.168], ["Si", 0.0, 0.8333, 0.168], ["Si", 0.0, 0.3333, 0.168], ["C", 1.0, 0.5, 0.1819], ["C", 0.1667, 0.8333, 0.1819], ["C", 0.0, 0.0, 0.1819], ["C", 0.1667, 0.3333, 0.1819], ["C", 0.3333, 0.6667, 0.1819], ["C", 0.3333, 0.1667, 0.1819], ["C", 0.5, 0.5, 0.1819], ["C", 0.6667, 0.8333, 0.1819], ["C", 0.5, 1.0, 0.1819], ["C", 0.6667, 0.3333, 0.1819], ["C", 0.8333, 0.6667, 0.1819], ["C", 0.8333, 0.1667, 0.1819], ["Si", 1.0, 0.5, 0.224], ["Si", 0.1667, 0.8333, 0.224], ["Si", 0.0, 0.0, 0.224], ["Si", 0.1667, 0.3333, 0.224], ["Si", 0.3333, 0.6667, 0.224], ["Si", 0.3333, 0.1667, 0.224], ["Si", 0.5, 0.5, 0.224], ["Si", 0.6667, 0.8333, 0.224], ["Si", 0.5, 1.0, 0.224], ["Si", 0.6667, 0.3333, 0.224], ["Si", 0.8333, 0.6667, 0.224], ["Si", 0.8333, 0.1667, 0.224], ["C", 0.1667, 0.6667, 0.238], ["C", 0.3333, 0.0, 0.238], ["C", 0.1667, 0.1667, 0.238], ["C", 0.3333, 0.5, 0.238], ["C", 0.5, 0.8333, 0.238], ["C", 0.5, 0.3333, 0.238], ["C", 0.6667, 0.6667, 0.238], ["C", 0.8333, 0.0, 0.238], ["C", 0.6667, 0.1667, 0.238], ["C", 0.8333, 0.5, 0.238], ["C", 0.0, 0.8333, 0.238], ["C", 0.0, 0.3333, 0.238], ["H", 0.1667, 0.6667, 0.2618], ["H", 0.3333, 0.0, 0.2618], ["H", 0.1667, 0.1667, 0.2618], ["H", 0.3333, 0.5, 0.2618], ["H", 0.5, 0.8333, 0.2618], ["H", 0.5, 0.3333, 0.2618], ["H", 0.6667, 0.6667, 0.2618], ["H", 0.8333, 0.0, 0.2618], ["H", 0.6667, 0.1667, 0.2618], ["H", 0.8333, 0.5, 0.2618], ["H", 0.0, 0.8333, 0.2618], ["H", 0.0, 0.3333, 0.2618], ["O", 0.1799, 0.3466, 0.9656], ["Al", 0.8965, 0.3214, 0.8802], ["O", 0.5484, 0.9072, 0.7064], ["O", 0.4678, 0.6566, 0.6896], ["O", 0.3304, 0.1279, 0.6466], ["O", 0.1971, 0.3536, 0.7488], ["O", 0.0107, 0.2054, 0.6976], ["O", 0.6537, 0.8231, 0.9627], ["O", 0.4984, 0.7098, 0.849], ["O", 0.0115, 0.6916, 0.9076], ["O", 0.0036, 0.2453, 0.867], ["O", 0.4904, 0.4988, 0.9662], ["Al", 0.2358, 0.6397, 0.7824], ["Al", 0.0072, 0.6864, 0.9452], ["Nb", 0.3075, 0.3239, 0.9422], ["O", 0.422, 0.1215, 0.9143], ["O", 0.0211, 0.455, 0.9047], ["O", 0.8688, 0.9836, 0.91], ["Al", 0.4736, 0.8207, 0.6688], ["Al", 0.3177, 0.4765, 0.6707], ["O", 0.8551, 0.9804, 0.7493], ["Al", 0.9139, 0.5551, 0.7174], ["O", 0.3367, 0.3592, 0.6997], ["Al", 0.3087, 0.5907, 0.8412], ["O", 0.5047, 0.0156, 0.9657], ["O", 0.2099, 0.6684, 0.8545], ["Al", 0.2034, 0.2779, 0.8696], ["Al", 0.3856, 0.027, 0.6675], ["Al", 0.6244, 0.354, 0.6807], ["O", 0.297, 0.8187, 0.7968], ["Nb", 0.8901, 0.4054, 0.808], ["O", 0.7319, 0.741, 0.8673], ["Al", 0.4763, 0.7409, 0.7275], ["O", 0.5446, 0.8646, 0.7643], ["O", 0.3435, 0.2211, 0.8678], ["O", 0.9886, 0.4459, 0.7283], ["O", 0.1512, 0.0729, 0.7233], ["O", 0.1733, 0.22, 0.9108], ["O", 0.3113, 0.1634, 0.7741], ["Al", 0.6454, 0.547, 0.7332], ["O", 0.5926, 0.4702, 0.8749], ["O", 0.1219, 0.7965, 0.6434], ["O", 0.9142, 0.4488, 0.8515], ["O", 0.6316, 0.8083, 0.6478], ["Al", 0.5479, 0.0652, 0.8434], ["O", 0.2911, 0.5494, 0.8049], ["O", 0.0433, 0.5526, 0.7883], ["O", 0.1815, 0.5117, 0.6892], ["O", 0.8044, 0.6751, 0.6466], ["O", 0.5799, 0.7369, 0.9129], ["Al", 0.2783, 0.1684, 0.8124], ["Al", 0.525, 0.316, 0.8527], ["O", 0.6108, 0.9986, 0.9154], ["Al", 0.0426, 0.6167, 0.8762], ["O", 0.1593, 0.8228, 0.9633], ["O", 0.1679, 0.2292, 0.8293], ["Al", 0.2231, 0.8319, 0.8336], ["Al", 0.706, 0.9131, 0.9263], ["O", 0.7206, 0.3598, 0.7902], ["O", 0.3143, 0.8456, 0.6822], ["O", 0.8422, 0.1995, 0.6472], ["Nb", 0.9621, 0.0244, 0.7143], ["Al", 0.1625, 0.4774, 0.7277], ["O", 0.1881, 0.9883, 0.8271], ["Al", 0.9738, 0.8025, 0.6661], ["O", 0.852, 0.6726, 0.9628], ["Al", 0.037, 0.0278, 0.9206], ["O", 0.294, 0.6447, 0.7444], ["Al", 0.6957, 0.8385, 0.7645], ["Al", 0.5849, 0.0839, 0.7171], ["O", 0.6654, 0.312, 0.9622], ["Al", 0.0349, 0.9095, 0.8523], ["Nb", 0.5296, 0.597, 0.8809], ["O", 0.3693, 0.9589, 0.8597], ["O", 0.3438, 0.1985, 0.9648], ["Nb", 0.7058, 0.8488, 0.8381], ["O", 0.8033, 0.4115, 0.6917], ["O", 0.0142, 0.5038, 0.6476], ["O", 0.1865, 0.3501, 0.6458], ["O", 0.518, 0.1017, 0.7519], ["O", 0.8536, 0.2054, 0.9616], ["O", 0.0221, 0.6936, 0.6916], ["O", 0.907, 0.24, 0.8077], ["Al", 0.6291, 0.6495, 0.6673], ["O", 0.7719, 0.2741, 0.9113], ["O", 0.4821, 0.5102, 0.6455], ["Nb", 0.3017, 0.2702, 0.7362], ["O", 0.3202, 0.4676, 0.8659], ["O", 0.5138, 0.0865, 0.8064], ["O", 0.9941, 0.515, 0.9628], ["O", 0.0349, 0.7468, 0.8486], ["O", 0.5147, 0.3739, 0.7488], ["O", 0.6285, 0.5176, 0.6936], ["Nb", 0.9121, 0.3075, 0.6829], ["Al", 0.9132, 0.3649, 0.938], ["O", 0.8759, 0.8489, 0.6949], ["O", 0.6419, 0.3307, 0.6442], ["O", 0.3531, 0.6621, 0.9639], ["O", 0.4072, 0.4895, 0.9175], ["O", 0.0351, 0.0186, 0.9601], ["O", 0.6729, 0.0028, 0.8435], ["O", 0.7133, 0.7895, 0.8004], ["O", 0.5037, 0.9853, 0.6452], ["O", 0.5076, 0.165, 0.6935], ["O", 0.6038, 0.6862, 0.7411], ["Al", 0.3092, 0.0543, 0.8832], ["O", 0.468, 0.3039, 0.8158], ["Al", 0.983, 0.1674, 0.8315], ["Al", 0.1569, 0.6725, 0.6686], ["Al", 0.4627, 0.9592, 0.7785], ["O", 0.7665, 0.1715, 0.7066], ["O", 0.9233, 0.9799, 0.8389], ["O", 0.0064, 0.9686, 0.6473], ["Nb", 0.5852, 0.1404, 0.9328], ["Al", 0.4916, 0.6488, 0.9466], ["O", 0.6254, 0.2331, 0.8594], ["Al", 0.5232, 0.2479, 0.7799], ["O", 0.3239, 0.6741, 0.6447], ["O", 0.8182, 0.5947, 0.7423], ["O", 0.1161, 0.9797, 0.8886]]}, "definitions": "The barrier for holes is the channel's valence edge less the insulator's, and that for electrons is the insulator's conduction edge less the channel's. By our own rule, the glass's valence edge passes over one filled level for every 20 anions, which in oxides usually puts it 0.2 to 0.7 eV under the highest, and with nitrogen can put it further. Its conduction edge passes over up to as many empty levels that are spread over fewer than ten atoms.", "run_times": ["r²SCAN and HSE06 on the channel's crystal (8 atoms): 8 s on 16 vCPUs (Intel Xeon).", "melt, quench and vibrations of the glass with PET-MAD, 6 runs (119 atoms): 934 to 1,156 s each on 4 vCPUs (Intel Xeon).", "r²SCAN relaxation of the glass in the DFT code, 6 runs (119 atoms): 106 to 622 s each on 16 vCPUs (AMD EPYC, Intel Xeon).", "levels of the glass in the DFT code, once with HSE06 and twice with dielectric-dependent PBE0, 6 runs (119 atoms): 239 to 442 s each on 16 vCPUs (AMD EPYC, Intel Xeon).", "melt and quench of the insulator on the channel with PET-MAD, 10 runs (288 atoms): 848 to 2,480 s each on 16 vCPUs (AMD EPYC, Intel Xeon).", "r²SCAN relaxation of the stack in the DFT code, 10 runs (384 atoms): 169 to 578 s each on 16 vCPUs (Intel Xeon)."]}